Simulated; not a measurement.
{"formula": "ThRhSb", "space_group": "F-43m", "property": "Raman spectrum", "method": {"name": "harmonic modes at Γ, from force constants by displacements in r²SCAN+rVV10, and Born charges and Raman tensors by perturbation theory in r²SCAN, with Placzek's formula for a powder's areas at 532 nm and 300 K, off resonance", "program": "The DFT code, with our own scripts for the modes, their symmetries and their areas", "known_error": "In our tests on 40 insulators, half of 110 measured Raman lines were met within 1.4%, and nine in ten within 7%; the line of largest area was the one that is measured strongest in 8 of 10 crystals (whose spectra we took from memory), and no efficiency was set against a measured one."}, "notes": ["Strongest means of largest area. Widths aren't calculated, and a narrow line may stand taller.", "Only a few kinds of bond are examined in naming a mode's motion, so it may also stretch others.", "The vibrations are calculated without spin–orbit coupling, which can shift them with such heavy atoms.", "Stability away from Γ wasn't calculated.", "The remaining notes are on the crystal's structure and ground state.", "Without spin–orbit coupling, a narrow gap in r²SCAN+rVV10 of a compound of Sb, Te, Hg or Tl can be too wide as well as too narrow."], "caution": "Some of these results are doubtful; see the notes after them.", "values": {"lines_allowed_by_symmetry": 2, "strongest_line_cm-1": 121, "strongest_line_percent_of_area": 91, "strongest_line_efficiency_1e-9_per_cm_per_sr": 30000, "total_efficiency_1e-9_per_cm_per_sr": 33000, "lines": [{"frequency_cm-1": 121, "symmetry": "T2", "area_percent_of_strongest": 100, "kinetic_energy_and_motion": "Rh 73%, Sb 22%; stretches Rh–Sb"}, {"frequency_cm-1": 152, "symmetry": "T2", "area_percent_of_strongest": 10, "kinetic_energy_and_motion": "Sb 51%, Th 44%"}], "optical_modes_by_where_symmetry_allows_them": {"Raman and infrared": "2T2"}, "mean_electronic_permittivity": 17.98}, "structure": {"cell": {"a": 6.679}, "sites": [["Th", "4a", 0, 0, 0], ["Rh", "4c", 0.25, 0.25, 0.25], ["Sb", "4b", 0.5, 0.5, 0.5]], "relaxed_in": "r²SCAN+rVV10", "starting_structure": "a calculated one from the Materials Project"}, "ground_state": {"method": "r²SCAN+rVV10", "program": "dft", "energy_above_hull_meV_per_atom": 0, "magnetic_order": "none"}, "notes_on_the_results": {"notes": ["With a least direct gap of only 1.30 eV in r²SCAN+rVV10, the Raman strengths are rough, and in our test a gap of 1.2 eV gave ZnO the wrong strongest line. They grow fast as a gap narrows, so any error in the gap shows in them, and a laser of 2.33 eV that is near the real gap, or above it, gives other strengths, by resonance.", "Polar modes are given at their transverse frequencies, with only the Raman area that is scattered within about 15 cm⁻¹ of those. Their longitudinal and oblique waves scatter at other frequencies, up to 162 cm⁻¹, and are left out of the lines, the total and the shares."]}, "run_times": {"this_property": ["r²SCAN+rVV10 finite-difference Γ-point phonons with their ground state (3 atoms, 7×7×7 k-mesh): 23 s on 4 vCPUs (AMD EPYC).", "r²SCAN DFPT permittivity and Born charges with their ground state (3 atoms, 7×7×7 k-mesh, further k-points of its own for the field's response): 23 s on 4 vCPUs (AMD EPYC).", "r²SCAN DFPT Raman tensors and χ⁽²⁾ with their ground state (3 atoms, 5×5×5 k-mesh, 8×8×8 k-mesh for the density and further k-points of its own for the field's response): 70 s on 16 vCPUs (AMD EPYC).", "Together these used 22 vCPU-minutes."]}}